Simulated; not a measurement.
{"formula": "La2Ni2In", "space_group": "P4/mbm", "property": "phonon spectrum", "method": {"name": "harmonic phonons by finite displacements in r²SCAN", "program": "The DFT code for the forces and phonopy 4.13 for the interpolation, with our own scripts for the force constants and sums", "known_error": "In our tests on crystals that r²SCAN makes metals without moments, the entropy at 298 K was typically 2% from the measured one and at worst 13% too low (13 crystals), the highest optical frequency at Γ, without any longitudinal shift, typically 4% and at worst 14% (14), and the zone's boundary wasn't tested."}, "notes": ["The force constants are from frozen waves at 7 distinct wavevectors, on a superlattice that is at least 15 Å across. The softest waves were calculated again with more k-points.", "The electrons are smeared by 0.15 eV, which weakens any anomaly that comes from the Fermi surface.", "The sums over the modes are given whether or not the crystal survives to each temperature, and leave out anharmonicity, thermal expansion and the electrons' part.", "The k-points can move a metal's low modes far: in our tests a denser mesh raised one by half in one metal, and made a large imaginary one real in another.", "An instability that the Fermi surface causes between the calculated wavevectors could be missed, as could a weak one to a uniform strain.", "The Debye temperature is that of a Debye spectrum with the same mean frequency, and can lie far from the usual one, which rests on the sound waves.", "The dispersion's lines are in the reciprocal axes of the conventional cell, and run from Γ up to the wave that doubles the primitive cell. A point with * is interpolated, which is least sure for the lowest branches, and can make a real mode imaginary.", "The remaining notes are on the crystal's structure and ground state.", "A real form can lie above another if it is made at high pressure or temperature. DFT can also misrank two forms, as r²SCAN puts rutile above anatase, and hcp Co above bcc."], "structure": {"cell": {"a": 7.615, "c": 3.889}, "sites": [["La", "4g", 0.1779, 0.6779, 0], ["Ni", "4h", 0.3834, 0.8834, 0.5], ["In", "2b", 0, 0, 0.5]], "relaxed_in": "r²SCAN", "starting_structure": "a calculated one from the Materials Project"}, "values": {"has_imaginary_modes": false, "highest_frequency_cm-1": 146, "optical_frequencies_at_gamma_cm-1": [44, 44, 58, 64, 71, 78, 78, 80, 86, 86, 87, 89, 89, 97, 98, 104, 104, 107, 107, 114, 119, 119, 121, 138, 138, 142, 142], "frequencies_at_zone_boundary_cm-1": {"Z": [15, 47, 51, 51, 62, 64, 64, 67, 67, 73, 80, 84, 90, 90, 92, 100, 101, 101, 102, 102, 109, 109, 110, 116, 118, 124, 124, 137, 139, 142], "M": [32, 32, 46, 46, 53, 53, 65, 65, 69, 69, 85, 85, 86, 86, 97, 97, 106, 106, 106, 106, 108, 108, 109, 109, 116, 116, 133, 133, 145, 145], "X": [39, 39, 46, 46, 54, 54, 59, 59, 72, 72, 73, 73, 79, 79, 99, 99, 101, 101, 106, 106, 107, 107, 111, 111, 126, 126, 129, 129, 145, 145], "R": [42, 42, 57, 57, 62, 62, 68, 68, 71, 71, 75, 75, 87, 87, 90, 90, 96, 96, 103, 103, 117, 117, 117, 117, 120, 120, 126, 126, 142, 142], "A": [45, 45, 61, 61, 62, 62, 65, 65, 68, 68, 75, 75, 79, 79, 99, 99, 104, 104, 107, 107, 111, 111, 117, 117, 118, 118, 120, 120, 146, 146]}, "dispersion_cm-1": {"(ζ, 0, 0)": {"ζ = 0": [0, 0, 0, 44, 44, 58, 64, 71, 78, 78, 80, 86, 86, 87, 89, 89, 97, 98, 104, 104, 107, 107, 114, 119, 119, 121, 138, 138, 142, 142], "ζ = 1/4*": [22, 24, 36, 45, 46, 59, 61, 70, 73, 73, 73, 77, 83, 88, 90, 97, 98, 102, 102, 108, 108, 109, 113, 116, 118, 123, 133, 134, 144, 144], "ζ = 1/2": [39, 39, 46, 46, 54, 54, 59, 59, 72, 72, 73, 73, 79, 79, 99, 99, 101, 101, 106, 106, 107, 107, 111, 111, 126, 126, 129, 129, 145, 145]}, "(ζ, ζ, 0)": {"ζ = 0": [0, 0, 0, 44, 44, 58, 64, 71, 78, 78, 80, 86, 86, 87, 89, 89, 97, 98, 104, 104, 107, 107, 114, 119, 119, 121, 138, 138, 142, 142], "ζ = 1/4*": [21, 33, 43, 47, 56, 56, 61, 64, 64, 74, 75, 75, 86, 89, 92, 97, 100, 103, 103, 107, 108, 111, 113, 113, 116, 126, 129, 136, 143, 145], "ζ = 1/2": [32, 32, 46, 46, 53, 53, 65, 65, 69, 69, 85, 85, 86, 86, 97, 97, 106, 106, 106, 106, 108, 108, 109, 109, 116, 116, 133, 133, 145, 145]}, "(0, 0, ζ)": {"ζ = 0": [0, 0, 0, 44, 44, 58, 64, 71, 78, 78, 80, 86, 86, 87, 89, 89, 97, 98, 104, 104, 107, 107, 114, 119, 119, 121, 138, 138, 142, 142], "ζ = 1/4*": [39, 39, 59, 59, 59, 64, 64, 64, 67, 76, 78, 80, 84, 85, 85, 94, 98, 98, 108, 108, 108, 118, 118, 119, 121, 125, 129, 129, 136, 139], "ζ = 1/2": [15, 47, 51, 51, 62, 64, 64, 67, 67, 73, 80, 84, 90, 90, 92, 100, 101, 101, 102, 102, 109, 109, 110, 116, 118, 124, 124, 137, 139, 142]}}, "density_of_states": {"bin_width_cm-1": 10, "percent_of_modes": [0, 0, 1, 2, 7, 8, 9, 10, 9, 11, 14, 11, 9, 3, 6]}, "mean_frequency_cm-1": 91, "mean_frequency_by_element_cm-1": {"La": 91, "Ni": 92, "In": 89}, "debye_temperature_of_the_mean_frequency_K": 175, "widest_gap_cm-1": 0, "zero_point_energy_meV_per_atom": 16.9, "vibrational_free_energy_meV_per_atom": {"50 K": 15, "100 K": 7, "200 K": -24, "298 K": -68, "600 K": -245, "1000 K": -541}, "vibrational_entropy_J_per_K_mol_atoms": {"50 K": 8.8, "100 K": 21.6, "200 K": 37.5, "298 K": 47.2, "600 K": 64.5, "1000 K": 77.2}, "isochoric_heat_capacity_J_per_K_mol_atoms": {"50 K": 14.6, "100 K": 21.5, "200 K": 24.0, "298 K": 24.5, "600 K": 24.8, "1000 K": 24.9}, "isochoric_specific_heat_at_298_K_J_per_g_K": 0.24, "mean_on_site_force_constant_N_per_m": {"La": 75, "Ni": 32, "In": 60}, "rms_displacement_along_one_axis_at_298_K_Å": {"La": 0.104, "Ni": 0.147, "In": 0.118}, "rms_displacement_along_one_axis_at_0_K_Å": {"La": 0.039, "Ni": 0.059, "In": 0.044}, "rms_displacement_by_axis_at_298_K_Å": {"La": {"c": 0.101, "perpendicular to c": 0.105}, "Ni": {"c": 0.123, "perpendicular to c": 0.157}, "In": {"c": 0.125, "perpendicular to c": 0.114}}}, "measured": ["Measured: Debye temperature 226 K (tetragonal Mo2FeB2 type, single crystal, calorimetric, specific heat)."], "ground_state": {"method": "r²SCAN", "program": "dft", "energy_above_hull_meV_per_atom": 16, "magnetic_order": "none"}, "notes_on_the_results": {"notes": ["The zone's boundary is listed only where a wave doubles the cell. The softest mode there has 67% of its kinetic energy on In and 33% on La. In moves furthest.", "The spectrum has no gap wider than 6 cm⁻¹.", "The remaining notes are on the crystal's structure and ground state.", "The crystal's relaxation began in space group Pbam with 10 atoms in the primitive cell, and ended within 0.03 Å of the higher symmetry of space group P4/mbm.", "The crystal lies 16 meV per atom above another structure of this formula, one built by analogy with a form of Sm₂Ni₂In, in space group Cmmm."]}, "run_times": {"this_property": ["r²SCAN single point (10 atoms, 512 k-points): 60 s on 4 vCPUs (Intel Xeon).", "r²SCAN single point, 37 runs: from 19 s (10 atoms, 1,536 k-points) to 12 min (20 atoms, 768 k-points) on 16 vCPUs, summing to 2.3 h.", "phonopy, phonon spectrum and thermal properties from given force constants (10 atoms): 1 s on 4 vCPUs (Intel Xeon).", "phonopy, phonon density of states from given force constants (10 atoms): 1 s on 4 vCPUs (Intel Xeon).", "phonopy, phonon dispersion from given force constants (10 atoms): 1 s on 4 vCPUs (Intel Xeon).", "Together these used 38 vCPU-hours."]}}